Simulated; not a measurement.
{"formula": "BaSeCl", "space_group": "Immm", "property": "orbital make-up of the electronic states", "method": {"name": "r²SCAN+rVV10, with Löwdin's projections of the states", "program": "our DFT code", "known_error": "In our tests on 61 crystals, our DFT code and VASP agreed within 0.05 eV on a centre and 1 point on a share nine times in ten, but another choice of orbitals often changes a share by 10 to 60% of itself, and typically moves a centre by 0.1 eV, or by 0.3 for an early metal's d and 0.7 for a metal's p."}, "notes": ["Our DFT code projects the states on free atoms' orbitals, made orthogonal by Löwdin's method, and our own script averages over energy, so counts and shares are approximate.", "A shell's centre is the mean energy of the middle 80% of its filled states, over all its element's atoms, and its marks are the means around their 10% and 90% points. Its count includes its share of the bonds, so a formally empty shell has one too.", "Energies are from the valence-band top, and states are counted down to −17 eV. A shell may have gaps between its marks, so its centre is a mean and needn't be a level. Weight in a distant band can pull a mark far out, and the centre too.", "The shares of the highest filled and the lowest empty state are means over any states that are degenerate with them. Those within 0.3 eV can differ, since a flatter band nearby can outweigh that state.", "The rest of the states lies in shells that aren't named, such as most elements' outer s, or in no orbital, as between the atoms. Most metals' empty p shells aren't projected on, so their neighbours' counts and shares take in part of that weight.", "The empty d shell of Ba is projected on for the shares, and not for the counts.", "The d shell of Ba is wide enough to take in part of the neighbours' states, so its weight in the filled states can be too high.", "These states are calculated without spin–orbit coupling, which would split Ba 5p and Se 4p.", "The remaining notes are on the crystal's structure and ground state.", "The gap in r²SCAN+rVV10 is typically 20 to 30% too narrow, by our tests."], "values": {"filled_shells": {"Ba 5p": {"electrons_per_atom": 6.0, "centre_eV": -12.44, "lower_mark_eV": -12.9, "upper_mark_eV": -12.0}, "Se 4p": {"electrons_per_atom": 4.8, "centre_eV": -1.88, "lower_mark_eV": -4.5, "upper_mark_eV": -0.3}, "Cl 3p": {"electrons_per_atom": 5.8, "centre_eV": -3.42, "lower_mark_eV": -3.9, "upper_mark_eV": -2.9}}, "shares_within_0.3_eV_of_the_valence_band_top_percent": {"Se 4p": 89, "Ba 5d": 9, "Cl 3p": 1, "the rest": 1}, "shares_within_0.3_eV_of_the_conduction_band_bottom_percent": {"Se 4p": 89, "the rest": 10}, "shares_of_the_highest_filled_state_percent": {"Se 4p": 89, "Ba 5d": 10, "the rest": 1}, "shares_of_the_lowest_empty_state_percent": {"Se 4p": 88, "the rest": 11}}, "structure": {"cell": {"a": 4.596, "b": 5.783, "c": 15.043}, "sites": [["Ba", "4i", 0, 0, 0.3599], ["Se", "4g", 0, 0.2919, 0], ["Cl", "4j", 0.5, 0, 0.2197]], "relaxed_in": "r²SCAN+rVV10", "starting_structure": "a calculated one from the Alexandria database"}, "ground_state": {"method": "r²SCAN+rVV10", "program": "our DFT code", "energy_above_hull_meV_per_atom": 26, "magnetic_order": "none"}, "notes_on_the_results": {"notes": ["The highest energy at which Ba 5p holds most of the states is −11.88 eV, and the next band begins 0.80 eV above that."]}, "run_times": {"this_property": ["Our DFT code, r²SCAN+rVV10 single point with density of states, 2 runs (6 atoms, 6×6×6 k-mesh, 13×13×13 k-mesh for the density of states): 31 to 32 s each on 16 vCPUs (Intel Xeon).", "Of these, the runs added for the analysis of the shells (methods run: r²SCAN+rVV10) used 8.3 vCPU-minutes.", "Of these, the runs added for the analysis of the band edges (methods run: r²SCAN+rVV10) used 8.5 vCPU-minutes.", "A calculation may also rest on runs that weren't added for it."]}}